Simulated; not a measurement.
{"formula": "Cs3NaPu2O9", "space_group": "P-3m1", "property": "magnetic ground state among collinear orders", "method": {"name": "r²SCAN", "program": "dft", "known_error": "On compounds of Ce, Yb and the actinides in our tests, it told rightly whether a magnet has a net moment or is an antiferromagnet in 29 of 41, and gave moments to 30 of 43 that have no magnetic order."}, "notes": ["The moments are spins alone, and a site's is that within a sphere whose radius is about 0.4 of its atom's shortest bond.", "A label such as O2 counts that element's sites, in the structure's order.", "The values with spin–orbit coupling rest on a further run, with no atom moved and the spins started along c. All the others leave it out. A small change in an actinide's spin doesn't show that the coupling matters little.", "A partly filled 5f shell has several states in r²SCAN, and a calculation can end in one that is up to 0.1 eV per atom above the lowest, with another gap and another ranking of the magnetic orders.", "The moments on plutonium are the spins alone, without the orbital moment, which opposes the spin and is usually as large or larger. The real moments on plutonium, and their order, may be quite different, or they may vanish.", "The fillings of the 5f orbitals in these states weren't compared, so some of the difference between them may not be a coupling of the spins.", "r²SCAN puts the filled 5f levels of plutonium too high and the empty ones too low, so the real gap may be much wider than r²SCAN's, as it was by 1.5 to 2 eV in our tests of three dioxides.", "With spin–orbit coupling a gap in r²SCAN is usually too narrow, so it needn't be nearer the real one than the gap without."], "caution": "Some of these results are doubtful; see the notes after them.", "values": {"magnetic_order": "antiferromagnetic", "kind_of_order_is_decided_in_this_method": true, "net_moment_μB_per_formula_unit": 0.0, "site_moments_μB": {"Pu": [1.22, -1.22], "O2": [0.09, -0.09]}, "with_spin_orbit": {"sizes_of_spin_moments_μB": {"Pu": 1.12}}, "without_it_on_the_same_k_points": {"sizes_of_spin_moments_μB": {"Pu": 1.22}}, "list_of_orders": [{"order": "the ground state's order (spins opposed in all of the Pu–Pu pairs at 4.30 Å and all at 6.49 Å)", "energy_meV_per_magnetic_atom": -28}, {"order": "spins opposed in all of the Pu–Pu pairs at 4.30 Å and none at 6.49 Å", "energy_meV_per_magnetic_atom": -28}, {"order": "spins opposed in 2/3 of the Pu–Pu pairs at 4.30 Å and 1/3 at 6.49 Å", "energy_meV_per_magnetic_atom": -18.6}, {"order": "spins opposed in 2/3 of the Pu–Pu pairs at 4.30 Å and 2/3 at 6.49 Å", "energy_meV_per_magnetic_atom": -18.6}, {"order": "parallel spins", "energy_meV_per_magnetic_atom": 0}]}, "structure": {"cell": {"a": 6.249, "c": 7.742}, "sites": [["Cs", "1a", 0, 0, 0], ["Cs", "2d", "1/3", "2/3", 0.3504], ["Na", "1b", 0, 0, 0.5], ["Pu", "2d", "1/3", "2/3", 0.8487], ["O", "3e", 0.5, 0, 0], ["O", "6i", 0.1895, 0.8105, 0.7044]], "relaxed_in": "r²SCAN", "starting_structure": "a calculated one from the Alexandria database"}, "ground_state": {"method": "r²SCAN", "program": "dft", "energy_above_hull_meV_per_atom": 53}, "notes_on_the_results": {"notes": ["By their coarse meshes of k-points, the list's energies can be several meV off.", "Spins are opposed in all of the Pu–Pu pairs at 4.30 Å. The spins form alternating (001) layers, 2.3 to 5.4 Å apart. The pairs that O bridges at over 140° are Pu–O–Pu at 4.30 Å (180°), all opposed.", "This is the lowest state found from nine collinear starts. The list's distances and energies, per Pu, are from rougher runs with fewer k-points, on the structure relaxed from parallel spins. With the full k-points, and relaxed only where that promised a gain, this state lies 28 meV per Pu below parallel spins. Relaxing this order promised next to no gain, so its structure is the one to which the parallel start relaxed. The list leaves out further states, from −9.4 up."]}}